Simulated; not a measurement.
{"property": "core-level binding energies and their shifts (XPS)", "surface": "bare Ir(111)", "species": "What this step leaves on the surface.", "step": "Ligand's decomposition on a metal, on bare Ir(111): first NMe₂ is adsorbed alone; and in this step it breaks at its C–H bond", "equation": "NMe₂* → MeN=CH₂* + H*", "notation": "A star marks what is bound to the surface.", "molecules": ["HNMe₂, dimethylamine"], "series": ["Core levels after a step on several surfaces: first NMe₂ is adsorbed alone; and in this step it breaks at its C–H bond, changing the surface", "Core levels after a step on bare Ir(111): first L is adsorbed alone; and in this step it breaks at its C–H bond, changing the ligand L"], "slab": "The slab was cut from the bulk crystal, with 4 atomic layers. The lowest 2 are held at the bulk's places. Here its cell has 64 Ir, 2 C, N and 6 H in all, on 1.02 nm², which makes 0.98 of the added species per nm².", "definition": "A binding energy is the energy that takes one electron out of that atom's core shell, with the other electrons relaxed and the nuclei held, as in the main line of an X-ray photoelectron spectrum (XPS). It counts from the Fermi level. For a shift from a gas, the clean face's work function is added. A shift is this line less the other, so that a positive one is a higher binding energy. Its initial-state part is the change in the depth of the shell's Kohn–Sham level without a hole, and its final-state part is the rest, which is negative where the hole is better screened. Satellites, multiplets and vibrations are left out.", "method": "Plane-wave PAW DFT in VASP 6.6.1, in r²SCAN, RPBE and PBEsol, all on that one structure, with a cutoff of 450 eV, real-space projectors, Gaussian smearing of 0.15 eV, a shifted 3×3 mesh, and the Coulomb kernel cut off across the vacuum. The PAW files are Ir, C, N_GW and H. Each energy is the difference of two self-consistent total energies, with and without the hole (ΔSCF). The hole is spherical and has no spin, and the rest of the core is frozen. The runs have no spin. The electron goes to the Fermi level. Our own classical correction, for a charge and its mirror image with the calculated dipole, takes out the repulsion of the hole's periodic images. Charges are Bader's, from critic2, and count the hole's own. They're only a rough guide to a shift, since a hole makes its atom's basin swell, and the border between two atoms of one element moves easily. So a species' gain of Bader electrons overstates what the hole draws from the slab, most of all where its atom is bonded to the surface. A bond here is a distance within about 0.4 Å of the sum of two covalent radii.", "scale": "The calculation gives only differences, so each functional is made to match one measured line of each element, which no shift depends on: N 1s at 405.52 eV in NH3 gas (as given by Jana and Herbert, 2023); C 1s at 290.84 eV in CH4 gas (as given by Wang and Chong, 2025); Ir 4f7/2 at 60.8 eV from the Fermi level in iridium (as given by the X-Ray Data Booklet).", "known_errors": "Our lab check was on faces of metals, clean and with atoms or small molecules. r²SCAN missed 19 measured shifts of the substrate's own top atoms by 0.07 eV on average, or 20% of their mean size (RPBE by 0.06 eV and PBEsol by 0.06 eV), and by 0.1 at most, and had the right sign in 15 of the 15 of 0.2 eV or more. It missed 34 binding energies by 0.20 eV on average, or 0.05% (RPBE by 0.26 eV and PBEsol by 0.27 eV), and by 0.7 at most. In a change of those from one species or surface to another it missed by 0.29 eV, or 23% of the changes' mean size. That met our own marks. It had no case like this one, with such a species on this sort of substrate, so these values' errors may be larger. On the molecules by which we chose the PAW files, r²SCAN's shifts differed on average from those of all-electron PySCF, whose whole core relaxes, by 0.04 eV for N (1%; 8 molecules; 0.02 eV in the final-state part alone) and 0.05 eV for C (1%; 10 molecules; 0.03 eV in the final-state part alone). No all-electron calculation has tested the frozen core of Ir. In tests on Al, Cu or Ru, a line moved by 0.02 eV on average and 0.07 at most with the holes twice as far apart, at the same coverage (6 holes, in PBEsol); by 0.01 eV on average and 0.02 at most with a finer k-mesh (6 holes, in PBEsol); by 0.04 eV on average and 0.14 at most with a cutoff of 600 eV and exact projectors (6 holes, in r²SCAN). At the top of a tall species the holes' distance moved one by 0.11 eV. No thicker slab of a metal was tested. No shift of a surface species from a free molecule was checked against measurements, and such a one also has the error of the face's vacuum level. The lines are for this coverage, and include the field of the species in the other cells. In three PBEsol tests outside metals, a quarter of the coverage moved a line by 0.14 to 0.37 eV, or 14 to 27% of the species' change to the vacuum level. A line also depends on its structure: bonds 0.02 Å shorter moved one molecule's Hf 4f by 0.22 eV.", "substrate": {"about": "Its own lines are of a hole in a supercell of 64 atoms of the bulk crystal, at the slab's calculated lattice. The scales' crystals have lattices of their own, so even a pure metal's line can differ a little from the one that sets its scale.", "binding_energy_eV": {"Ir 4f7/2": {"r²SCAN": 60.81, "RPBE": 60.81, "PBEsol": 60.81}}, "clean_face's_work_function_eV": {"r²SCAN": 5.56, "RPBE": 5.35, "PBEsol": 5.64}, "work_function_with_the_species_in_r²SCAN_eV": 4.74}, "lines": [{"line": "N 1s", "atom": "N1", "which_is": "N in C2H5N, bonded to 2 C, and to 2 Ir of the surface", "atoms_like_it_with_itself": 1, "bond_lengths_ang": {"C": [1.46, 1.46], "surface Ir": [2.08, 2.1]}, "height_over_the_clean_face's_outermost_heavy_atom_ang": 1.7, "binding_energy_eV": {"r²SCAN": 398.48, "RPBE": 398.59, "PBEsol": 398.79}, "shifts": [{"from": "free HNMe2's N bonded to H and 2 C", "eV": {"r²SCAN": -0.82, "RPBE": -0.9, "PBEsol": -0.53}, "initial-state_part_in_r²SCAN_eV": 3.52, "final-state_part_in_r²SCAN_eV": -4.34}], "in_r²SCAN": {"bader_charge_without_and_with_the_hole_e": [-1.02, -1.09], "species'_gain_of_bader_electrons_with_the_hole": 0.83, "correction_for_the_hole's_images_already_included_eV": -0.01}}, {"line": "C 1s", "atom": "C2", "which_is": "C in C2H5N, bonded to 2 H and N, and to Ir of the surface", "atoms_like_it_with_itself": 1, "bond_lengths_ang": {"H": [1.09, 1.1], "N": [1.46], "surface Ir": [2.08]}, "height_over_the_clean_face's_outermost_heavy_atom_ang": 2.0, "binding_energy_eV": {"r²SCAN": 283.99, "RPBE": 284.09, "PBEsol": 284.16}, "shifts": [{"from": "free HNMe2's C bonded to 3 H and N", "eV": {"r²SCAN": -1.85, "RPBE": -1.92, "PBEsol": -1.61}, "initial-state_part_in_r²SCAN_eV": 1.81, "final-state_part_in_r²SCAN_eV": -3.66}], "in_r²SCAN": {"bader_charge_without_and_with_the_hole_e": [0.28, -0.71], "species'_gain_of_bader_electrons_with_the_hole": 0.8, "correction_for_the_hole's_images_already_included_eV": -0.02}}, {"line": "C 1s", "atom": "C3", "which_is": "C in C2H5N, bonded to 3 H and N", "atoms_like_it_with_itself": 1, "bond_lengths_ang": {"H": [1.09, 1.09, 1.09], "N": [1.46]}, "height_over_the_clean_face's_outermost_heavy_atom_ang": 2.9, "binding_energy_eV": {"r²SCAN": 284.91, "RPBE": 284.96, "PBEsol": 284.91}, "shifts": [{"from": "free HNMe2's C bonded to 3 H and N", "eV": {"r²SCAN": -0.93, "RPBE": -1.04, "PBEsol": -0.85}, "initial-state_part_in_r²SCAN_eV": 1.71, "final-state_part_in_r²SCAN_eV": -2.64}], "in_r²SCAN": {"bader_charge_without_and_with_the_hole_e": [0.29, -0.8], "species'_gain_of_bader_electrons_with_the_hole": 0.57, "correction_for_the_hole's_images_already_included_eV": -0.07}}, {"line": "Ir 4f7/2", "atom": "Ir4", "which_is": "surface Ir bonded to H and 9 Ir, and to N of the species", "atoms_like_it_with_itself": 1, "bond_lengths_ang": {"H": [1.87], "Ir": "2.65 to 2.84", "species N": [2.1]}, "height_over_the_clean_face's_outermost_heavy_atom_ang": 0.1, "binding_energy_eV": {"r²SCAN": 60.67, "RPBE": 60.66, "PBEsol": 60.68}, "shifts": [{"from": "the substrate's own line", "eV": {"r²SCAN": -0.14, "RPBE": -0.14, "PBEsol": -0.13}, "initial-state_part_in_r²SCAN_eV": -0.25, "final-state_part_in_r²SCAN_eV": 0.11}], "in_r²SCAN": {"bader_charge_without_and_with_the_hole_e": [0.17, 0.01], "correction_for_the_hole's_images_already_included_eV": 0.0}}, {"line": "Ir 4f7/2", "atom": "Ir5", "which_is": "surface Ir bonded to H and 9 Ir", "atoms_like_it_with_itself": 2, "bond_lengths_ang": {"H": [1.91], "Ir": "2.65 to 2.84"}, "height_over_the_clean_face's_outermost_heavy_atom_ang": 0.0, "binding_energy_eV": {"r²SCAN": 60.26, "RPBE": 60.28, "PBEsol": 60.3}, "shifts": [{"from": "the substrate's own line", "eV": {"r²SCAN": -0.54, "RPBE": -0.53, "PBEsol": -0.5}, "initial-state_part_in_r²SCAN_eV": -0.54, "final-state_part_in_r²SCAN_eV": 0.0}], "in_r²SCAN": {"bader_charge_without_and_with_the_hole_e": [-0.03, -0.19], "range_of_the_like_atoms'_initial-state_shifts_from_this_one_eV": [0.0, 0.09], "correction_for_the_hole's_images_already_included_eV": 0.0}}, {"line": "Ir 4f7/2", "atom": "Ir6", "which_is": "surface Ir bonded to 9 Ir, and to N of the species", "atoms_like_it_with_itself": 1, "bond_lengths_ang": {"Ir": "2.65 to 2.77", "species N": [2.08]}, "height_over_the_clean_face's_outermost_heavy_atom_ang": 0.1, "binding_energy_eV": {"r²SCAN": 60.69, "RPBE": 60.68, "PBEsol": 60.7}, "shifts": [{"from": "the substrate's own line", "eV": {"r²SCAN": -0.12, "RPBE": -0.12, "PBEsol": -0.1}, "initial-state_part_in_r²SCAN_eV": -0.22, "final-state_part_in_r²SCAN_eV": 0.1}], "in_r²SCAN": {"bader_charge_without_and_with_the_hole_e": [0.13, -0.03], "correction_for_the_hole's_images_already_included_eV": 0.0}}, {"line": "Ir 4f7/2", "atom": "Ir7", "which_is": "surface Ir bonded to 9 Ir, and to C of the species", "atoms_like_it_with_itself": 1, "bond_lengths_ang": {"Ir": "2.67 to 2.78", "species C": [2.08]}, "height_over_the_clean_face's_outermost_heavy_atom_ang": 0.1, "binding_energy_eV": {"r²SCAN": 60.51, "RPBE": 60.51, "PBEsol": 60.52}, "shifts": [{"from": "the substrate's own line", "eV": {"r²SCAN": -0.3, "RPBE": -0.29, "PBEsol": -0.28}, "initial-state_part_in_r²SCAN_eV": -0.44, "final-state_part_in_r²SCAN_eV": 0.14}], "in_r²SCAN": {"bader_charge_without_and_with_the_hole_e": [0.06, -0.11], "correction_for_the_hole's_images_already_included_eV": 0.0}}], "agreement_of_the_functionals": {"shifts_whose_sign_they_agree_on": 7, "shifts_whose_sign_they_disagree_on": 0, "their_mean_span": "0.14 eV, or 20% of the shifts' mean size"}, "clean_face's_top_atoms'_binding_energies_in_r²SCAN_eV": ["Ir bonded to 9 Ir, 0.0 Å deep: 60.34", "Ir bonded to 12 Ir, 2.2 Å deep: 60.96"], "structure": {"about": "In Å, with z along the outward normal. The atoms with lines are numbered, and the rest of the species and the slab's nearest atoms follow.", "cell_ang": [[10.844, 0.0, 0.0], [-5.422, 9.391, 0.0], [0.0, 0.0, 21.0]], "atoms": ["N1 0.00 0.00 0.00", "C2 1.23 0.73 0.31", "C3 -0.76 -0.46 1.17", "Ir4 -0.93 1.04 -1.58", "Ir5 0.47 3.50 -1.69", "Ir6 0.42 -1.24 -1.62", "Ir7 1.85 1.12 -1.64", "H -1.65 -0.99 0.85", "H -0.13 -1.13 1.76", "H -1.05 0.41 1.77", "H 1.01 1.64 0.87", "H 1.93 0.09 0.86", "H -0.92 2.68 -0.67", "Ir 1.80 5.80 -1.71", "Ir 1.80 4.24 -3.89", "Ir 4.52 1.12 -1.72", "Ir -2.32 -1.27 -1.73", "Ir -0.91 4.24 -3.88", "Ir 3.17 3.46 -1.72", "Ir -0.91 5.82 -1.71", "Ir -0.91 -3.60 -1.71", "Ir 0.45 -2.77 -3.86", "Ir 0.46 1.89 -3.87", "Ir 1.80 -3.57 -1.71", "Ir 3.16 1.90 -3.89", "Ir 3.18 -1.25 -1.71", "Ir -3.65 1.10 -1.71", "Ir 1.80 -0.44 -3.88", "Ir -0.90 -0.44 -3.89", "Ir -2.24 1.89 -3.85", "Ir -2.29 3.47 -1.68"]}, "run_times": ["the ground state of a slab in VASP, in PBEsol and then RPBE and then r²SCAN (73 atoms): 5,912 s on 16 vCPUs (AMD EPYC).", "a core hole of a slab in VASP, in PBEsol and then RPBE and then r²SCAN, 7 runs (73 atoms): 1,443 to 2,607 s each on 16 vCPUs (AMD EPYC, Intel Xeon)."]}